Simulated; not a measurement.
{"formula": "Ca4GeN4", "space_group": "P2_1/c", "property": "point defect", "of": {"defect": "Li on Ca's site", "site": ["Ca", "4e", 0.4222, 0.2443, 0.4557]}, "method": {"name": "HSE06 supercell at one k-point, with the atoms held where r²SCAN left them after a search in PBEsol, and corrected for its size", "program": "VASP 6.6.1, with our DFT code for the band gap and the permittivities, and pydefect 0.10.1 for the correction", "known_error": "Only two deep acceptors' levels were checked, which were 0.06 and 0.13 eV deeper than measured; it binds localised holes less deeply than our study in r²SCAN, by up to 2 eV in the widest gaps."}, "notes": ["VASP then ran HSE06 on six of the defect's structures and on the perfect cell, with the atoms held. Those are the states that were stable in r²SCAN or might become so, and the hybrid hasn't tested any other charge. The valence-band top is the perfect cell's highest level, moved by r²SCAN's step from its k-point to the true top, and the gap of 2.5 eV is HSE06's by our DFT code.", "Each charge's spin was chosen at a k-point that splits degenerate levels, and in PBEsol unless another came close there, so a higher one may be the true one. Only the nearest neighbours are listed, so longer bonds may be left out.", "The remaining notes are on the crystal's structure and ground state.", "The gap in r²SCAN is typically 20 to 30% too narrow, by our tests."], "caution": "Some of these results are doubtful; see the notes after them.", "structure": {"cell": {"a": 9.232, "b": 6.027, "c": 11.107, "beta": 116.35}, "sites": [["Ca", "4e", 0.0476, 0.0766, 0.3793], ["Ca", "4e", 0.155, 0.0837, 0.1547], ["Ca", "4e", 0.3533, 0.656, 0.2303], ["Ca", "4e", 0.4222, 0.2443, 0.4557], ["Ge", "4e", 0.2304, 0.6405, 0.4473], ["N", "4e", 0.0884, 0.7466, 0.5144], ["N", "4e", 0.1643, 0.0846, 0.8135], ["N", "4e", 0.3024, 0.612, 0.8839], ["N", "4e", 0.4036, 0.5188, 0.6096]], "relaxed_in": "r²SCAN", "starting_structure": "a measured one from the Crystallography Open Database"}, "values": {"host_band_gap_eV": 2.46, "stable_charges": [3, -1], "further_charges_may_be_stable": true, "transition_levels": [{"charges": "+3/-1", "above_valence_band_eV": 0.72, "below_conduction_band_eV": 1.73}]}, "ground_state": {"method": "r²SCAN", "program": "our DFT code", "energy_above_hull_meV_per_atom": 0, "magnetic_order": "none"}, "notes_on_the_results": {"notes": ["Charges from +3 to −1 were calculated, in a supercell of 72 atoms whose images lie 11.0 Å apart. There, at one mean-value k-point, away from Γ, VASP relaxed 22 defect structures with PBEsol, and then, with r²SCAN, the best at each charge that the defect held. A relaxation stops, often at its first step in the second functional, once it is predicted to gain under 4 meV more in the first or 8 meV in the second, and that gain is counted. One that runs out of steps may have up to 50 meV left. The size correction (after Kumagai and Oba) uses a static permittivity of 13.9 to 17.0 by axis. Of three sites it is on the one that is lowest at a charge of −1, by 0.04 and 0.11 eV in PBEsol. Its other charges were started only there, and on another site its levels may differ. Of the four sites that Ca has, only three were calculated.", "As the Fermi level rises through the gap, the defect's charge goes from +3 to −1. (+3/−1) lies 0.72 eV above the valence-band top and 1.73 eV below the conduction-band bottom. It takes more than one electron at once (negative U), and there the charge +2 lies 0.17 eV higher, +1 lies 0.57 eV higher and 0 lies 0.07 eV higher.", "Counting from the valence-band top, the study from r²SCAN's energies, in the same gap, has (+3/0) at 0.65 eV; (0/−1) at 0.68 eV. That study's energy at a charge of 0 isn't plain r²SCAN's, whose self-interaction tends to spread a carrier. The trapped hole's energy is taken from its orbital, as calculated in the same structure without that carrier.", "At a charge of −1, it has 5 N at 2.32 to 2.65 Å and 1 Ge at 2.77 Å, where Ca had 5 N at 2.38 to 2.50 Å and 1 Ge at 2.95 Å. At a charge of +3, with two unpaired electrons and 81% of the atoms' spin on two N, it has 5 N at 1.95 to 2.63 Å, where Ca had 5 N at 2.38 to 2.50 Å, and lies 0.6 Å off the site, and one N atom has moved 2.0 Å off its site, and two N have formed a bond of 1.29 Å.", "At a charge of +3, HSE06 leaves a force of 1.1 eV/Å, net of any in the perfect cell, on an atom, so that state might gain up to some tenths of an eV by relaxing. With self-interaction taken out, the study in r²SCAN traps a hole 0.68 eV from the valence-band top, at a charge of 0. Methods can differ by half an eV or more on such a carrier, even on one structure.", "HSE06 often makes so wide a gap too narrow, by a few tenths of an eV or, in the widest, by over 2 eV, so levels may lie further from one edge or both than is given, and one just inside the true gap may be missed."]}, "run_times": {"this_property": ["Our DFT code, r²SCAN single point (36 atoms, 16 k-points): 25 s on 4 vCPUs (Intel Xeon 6975P-C).", "Our DFT code, HSE06 single point (36 atoms, 16 k-points): 2.5 min on 32 vCPUs (Intel Xeon).", "Our DFT code, r²SCAN single point with band energies (36 atoms, 50 k-points, bands at 4 k-points): 47 s on 4 vCPUs (Intel Xeon 6975P-C).", "Our DFT code, r²SCAN DFPT Γ-point phonons, permittivity and Born charges with their ground state (36 atoms, 36 k-points, further k-points of its own for the field's response): 10 s on one H100 GPU.", "pydefect, finite-size charge corrections, 36 runs: 2 to 4 s each on 4 vCPUs, summing to 94 s.", "Its runs, timed or not, include those on the perfect crystal, and the semilocal search for the defect's structures."]}}